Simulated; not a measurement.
{"material": "amorphous HfAl₂O₅", "defect": "Co in place of Hf", "method": "These results are calculated by density functional theory, in the hybrid HSE06 unless a key names another functional. The film is modelled by 6 periodic cells, with no surface, which were chosen from 8 for a low energy and a wide gap. First the learned potential PET-MAD-S 1.6 quenched them from the melt at about 70 K/ps, with springs to keep hot anions from pairing. r²SCAN then aged each by keeping whichever of over 100 local disturbances lowered it, and r²SCAN+rVV10 relaxed it to zero stress. Plain r²SCAN then relaxed its atoms once more. Each site is a random Hf atom of a cell. The film only relaxes about the defect, and isn't melted or annealed with it, so an impurity that was there during growth may be bonded otherwise. Our plane-wave PAW DFT code relaxed each charge at fixed volume and spin, first in r²SCAN (500 eV) from distorted starts and from the neighbouring charges' structures, and then in HSE06 (450 eV) from the best of those, at the k-point (¼, ¼, ¼), with Γ too for the band edges. Spin–orbit coupling and zero-point motion are left out. Charged cells have Kumagai and Oba's correction, and vertical levels that of Gake et al., both in our own code, with the film's dielectric constants from perturbation theory in r²SCAN, at Γ in one to three of its cells.", "known_error": "In our tests, mostly on vacancies, H and main-group guests in oxides and nitrides, a site's thermodynamic level in HSE06 moved by 0.05 eV in VASP at the same structures (root mean square), by 0.2 in a cell four times as large, and by 0.2 with 60% more starts, which moved a mean of six sites by 0.1. Most hardly moved, and a few by 1 eV or more. Those starts moved HSE06's vertical levels by 0.4 eV, and formation energies in both HSE06 and r²SCAN by 0.2, apart from two sites in Si₃N₄. Where we compared them, HSE06's gaps of such cells lay from about 1.5 eV under measured ones (SiO₂ and AlN) to about 1 over (Nb₂O₅), so whether a level near an edge is in a real film's gap isn't settled.", "check_against_measurements": "In HSE06, eleven vertical levels in amorphous oxides were 0.9 eV from measured absorption, photoemission and detrapping energies (root mean square), which misses our bar of 0.6, though an absorption also has the attraction that these leave out. The error in a change was 1.2 eV, against 2.1 for predicting none. HSE06's thermodynamic levels in two silicate glasses failed against redox potentials in melts: under 80% of pairs were in order, and changes were worse than predicting none. A melt compensates each charge and these cells don't, and the errors follow the defect's charge, by about 1 eV for each unit.", "definitions": "A level is the Fermi level at which two relaxed charges are equal in energy, whatever barrier lies between them. A vertical level keeps the atoms of its first charge, and has no attraction between electron and hole. Each method's edges are its own highest filled and lowest empty levels of the same cell with nothing added. They can be tail states, and they and the film's own traps can lie on the miscoordinated atoms that a fast quench leaves. U is the level at which a charge gains an electron less that at which it loses one. It is given only at sites where every carrier is on or beside the defect, and the spin on the Co changes in both steps with no bond between anions made or broken, so its mean needn't be the difference of the mean levels. A carrier counts as spread if under about half of it lies in a sphere of 15 atoms' volume. So small a cell can't hold a shallow, hydrogen-like state. A state with no unpaired electron is spin-restricted. Each method has its own state of each charge, which is the lowest that it found, except that one with a spread carrier has to be 0.7 eV lower to count, and one with a carrier trapped elsewhere 0.5 eV. Charges that weren't tried can be lower, as the film itself can trap further carriers. A bond is any contact within 0.45 Å of the covalent radii's sum that no third atom bridges at over 80°. Formation energies have the Fermi level at the method's own valence edge, and exchange atoms with fcc Co and hcp Hf. They leave out what the glass itself gained, where undoing the defect shows a gain. If the Co held all the change, its formal valence would be the charge plus 4. An atom's spin or share is that in its Voronoi cell.", "charges_tried": ["+1", "0", "−1", "−2", "−3"], "site": "4 of 6", "place_angstrom": [10.09, 3.58, 8.93], "bonds_of_the_Hf_that_was_there_in_r2scan": "O at 2.06, O at 2.06, O at 2.07, O at 2.12, O at 2.18, O at 2.21, O at 2.23 Å", "the_host_cells_atoms_by_number_of_bonds_in_r2scan": {"Al": {"4": 11, "5": 14, "6": 3}, "Hf": {"5": 1, "6": 5, "7": 7, "8": 1}, "O": {"3": 56, "4": 14}}, "structure_before_relaxing_made_from_the_r2scan_host": {"lattice_angstrom": [[10.934, -0.14, -0.253], [-0.141, 10.723, 0.307], [-0.256, 0.307, 10.741]], "positions_angstrom": {"Al1": [0.9, 2.64, 5.91], "Al2": [6.84, 1.38, 4.79], "Al3": [3.0, 7.56, 7.32], "Al4": [10.13, 5.94, 3.9], "Al5": [8.46, 6.09, 8.1], "Al6": [3.9, 10.09, 0.85], "Al7": [1.89, 6.0, 2.63], "Al8": [7.35, 5.9, 5.12], "Al9": [3.39, 3.3, 1.44], "Al10": [8.33, 7.01, 1.86], "Al11": [2.04, 9.38, 3.43], "Al12": [5.08, 3.22, 9.23], "Al13": [4.95, 5.26, 10.71], "Al14": [5.94, 6.22, 2.27], "Al15": [8.97, 0.22, 1.01], "Al16": [9.82, 8.04, 5.86], "Al17": [10.55, 1.04, 7.69], "Al18": [1.89, 9.73, 9.58], "Al19": [10.2, 8.96, 8.16], "Al20": [4.28, 7.53, 0.59], "Al21": [4.8, 0.83, 2.6], "Al22": [3.01, 4.69, 5.43], "Al23": [5.06, 3.91, 3.64], "Al24": [5.84, 6.25, 7.98], "Al25": [6.7, 0.94, -0.03], "Al26": [0.56, 5.75, 6.93], "Al27": [4.24, 2.04, 6.36], "Al28": [8.37, 3.32, 3.87], "Hf29": [4.0, 7.22, 4.4], "Hf30": [5.2, 9.39, 6.72], "Hf31": [0.33, 3.38, 2.32], "Hf32": [2.12, 2.41, 9.11], "Hf33": [7.44, 0.82, 7.65], "Hf34": [1.56, 6.05, 10.22], "Hf35": [10.25, 0.5, 3.95], "Hf36": [8.27, 3.82, 0.59], "Hf37": [10.69, 8.16, 0.79], "Hf38": [6.69, 8.68, 10.14], "Hf39": [0.94, 0.61, 0.81], "Hf40": [7.44, 9.19, 4.22], "Hf41": [1.86, 10.45, 6.56], "O42": [3.47, 10.21, 2.67], "O43": [1.66, 6.58, 8.1], "O44": [9.22, 10.41, 8.23], "O45": [0.13, 1.85, 9.86], "O46": [1.21, 11.11, 8.51], "O47": [4.93, 4.64, 1.82], "O48": [6.63, 3.05, 3.89], "O49": [6.11, 0.31, 3.58], "O50": [8.25, 7.4, 5.01], "O51": [1.39, 4.44, 6.02], "O52": [7.1, 5.65, 6.84], "O53": [1.16, 10.37, 4.58], "O54": [1.91, 2.19, 1.54], "O55": [6.97, 10.4, 6.09], "O56": [7.01, 7.81, 2.64], "O57": [2.44, 1.8, 5.98], "O58": [3.19, 5.27, 3.77], "O59": [5.22, 0.73, 0.87], "O60": [6.11, 3.84, 10.69], "O61": [9.22, 3.45, 2.39], "O62": [10.06, 10.07, 0.39], "O63": [6.19, 1.78, 9.06], "O64": [8.75, 7.68, 0.3], "O65": [9.27, 7.61, 7.56], "O66": [0.29, 8.8, 9.83], "O67": [1.02, 6.71, 1.07], "O68": [3.43, 6.35, 10.47], "O69": [-0.01, 1.0, 6.14], "O70": [8.74, 4.92, 4.53], "O71": [2.76, 9.15, 8.17], "O72": [6.19, 1.91, 6.39], "O73": [0.29, 9.06, 6.97], "O74": [4.41, 7.23, 2.35], "O75": [7.53, 10.19, 0.2], "O76": [0.53, 2.8, 7.7], "O77": [6.3, 9.81, 8.47], "O78": [2.5, 0.6, 10.35], "O79": [4.18, 0.24, 6.24], "O80": [8.42, 4.79, 9.39], "O81": [3.49, 6.19, 6.14], "O82": [5.21, 9.02, 0.2], "O83": [3.61, 3.36, 10.44], "O84": [7.11, 7.07, 8.9], "O85": [5.04, 4.98, 8.83], "O86": [10.49, 1.15, 1.88], "O87": [10.36, 3.62, 0.23], "O88": [-0.1, 6.77, 5.61], "O89": [3.15, 8.67, 5.77], "O90": [0.32, 2.59, 4.22], "O91": [8.98, 2.14, 7.96], "O92": [8.61, 1.71, 4.59], "O93": [10.08, 5.15, 7.61], "O94": [7.62, 5.42, 1.79], "O95": [0.99, 9.52, 2.05], "O96": [8.11, 1.76, 0.65], "O97": [5.64, 8.34, 5.02], "O98": [4.2, 2.47, 2.83], "O99": [4.32, 3.54, 5.32], "O100": [2.15, 4.62, 1.44], "O101": [9.31, 9.54, 5.07], "O102": [4.77, 7.62, 7.74], "O103": [9.88, 7.18, 2.62], "O104": [5.92, 6.62, 0.36], "O105": [5.86, 5.68, 4.08], "O106": [2.15, 7.62, 3.52], "O107": [1.23, 4.25, 9.55], "O108": [3.85, 2.57, 8.04], "O109": [8.52, 10.3, 2.91], "O110": [0.46, 5.19, 3.32], "O111": [2.63, 8.92, 11.02], "Co112": [10.09, 3.58, 8.93]}}, "gap_in_hse06_ev": 5.54, "gap_in_r2scan_ev": 4.41, "levels": [{"charges": "+1/0", "above_valence_edge_in_hse06_ev": 1.57, "below_conduction_edge_in_hse06_ev": 3.96, "above_valence_edge_in_r2scan_ev": 0.21, "notes_on_hse06": ["Here a carrier lies mainly on the film's atoms beyond the defect's first neighbours at charge 0, in a trap that the film has anyway or that the defect made."]}, {"charges": "0/−1", "above_valence_edge_in_hse06_ev": 1.16, "below_conduction_edge_in_hse06_ev": 4.38, "above_valence_edge_in_r2scan_ev": 0.71, "notes_on_hse06": ["Here a carrier lies mainly on the film's atoms beyond the defect's first neighbours at charge 0, in a trap that the film has anyway or that the defect made."]}, {"charges": "−1/−2", "above_valence_edge_in_hse06_ev": 2.48, "below_conduction_edge_in_hse06_ev": 3.05, "above_valence_edge_in_r2scan_ev": 2.03}, {"charges": "−2/−3", "above_valence_edge_in_hse06_ev": 5.79, "below_conduction_edge_in_hse06_ev": -0.25, "above_valence_edge_in_r2scan_ev": 4.27, "notes_on_hse06": ["Here it lies above the conduction edge, so charge −3 is at best metastable."]}, {"charges": "+1/−1", "above_valence_edge_in_hse06_ev": 1.36, "below_conduction_edge_in_hse06_ev": 4.17, "above_valence_edge_in_r2scan_ev": 0.46}], "vertical_levels": [{"from_charge": "+1", "to_charge": "0", "above_valence_edge_in_hse06_ev": 3.04, "below_conduction_edge_in_hse06_ev": 2.5}, {"from_charge": "−1", "to_charge": "0", "above_valence_edge_in_hse06_ev": 0.01, "below_conduction_edge_in_hse06_ev": 5.52}, {"from_charge": "−1", "to_charge": "−2", "above_valence_edge_in_hse06_ev": 3.58, "below_conduction_edge_in_hse06_ev": 1.96}, {"from_charge": "−2", "to_charge": "−1", "above_valence_edge_in_hse06_ev": 1.42, "below_conduction_edge_in_hse06_ev": 4.11}, {"from_charge": "−3", "to_charge": "−2", "above_valence_edge_in_hse06_ev": 3.66, "below_conduction_edge_in_hse06_ev": 1.88}], "u_by_charge_in_hse06_ev": {"−2": 3.3}, "states_in_hse06": [{"charge": "+1", "unpaired_electrons": 4, "carriers": "on or beside the defect", "lowest_of_the_charges_tried_at_fermi_levels": "below 1.36 eV", "formation_energy_in_r2scan_ev": 9.62, "correction_included_in_hse06_ev": -0.04, "bonds_of_the_added_Co": "O at 1.83, O at 1.95, O at 1.95, O at 1.98, O at 2.10, O at 2.15 Å", "new_bonds_between_anions": ["O80–O87 at 1.46 Å"], "atoms_with_most_spin": [{"atom": "Co112", "spin": 3.18}, {"atom": "O91", "spin": 0.27, "from_the_added_atom_angstrom": 1.8, "bonds": "Co at 1.83, Al at 1.95, Hf at 2.13 Å"}, {"atom": "O93", "spin": 0.13, "from_the_added_atom_angstrom": 1.9, "bonds": "Al at 1.79, Al at 1.87, Co at 1.95 Å"}], "other_minima": [{"uncorrected_energy_over_this_in_hse06_ev": 0.19, "unpaired_electrons": 4}, {"uncorrected_energy_over_this_in_hse06_ev": 1.13, "unpaired_electrons": 4, "carriers": "some trapped elsewhere in the film"}, {"uncorrected_energy_over_this_in_hse06_ev": 1.14, "unpaired_electrons": 2, "carriers": "some trapped elsewhere in the film"}, {"uncorrected_energy_over_this_in_hse06_ev": 1.41, "unpaired_electrons": 2, "carriers": "some trapped elsewhere in the film"}, {"uncorrected_energy_over_this_in_hse06_ev": 1.56, "unpaired_electrons": 2, "carriers": "some trapped elsewhere in the film"}], "unpaired_electrons_tried_in_either_method": [0, 2, 4], "starts": {"HSE06": 8, "r²SCAN": 20}, "largest_force_ev_per_angstrom": 0.026, "relaxed_positions_of_atoms_that_moved_over_0.15_angstrom": {"Hf31": [0.45, 3.34, 2.46], "Hf36": [8.12, 3.83, 0.65], "O61": [9.34, 3.51, 2.27], "O80": [8.58, 5.36, 9.83], "O87": [9.83, 4.04, -0.55], "Co112": [10.23, 3.44, 8.6]}}, {"charge": "0", "unpaired_electrons": 5, "carriers": "some trapped elsewhere in the film", "formation_energy_in_r2scan_ev": 9.83, "bonds_of_the_added_Co": "O at 1.88, O at 2.01, O at 2.02, O at 2.08, O at 2.08, O at 2.09 Å", "atoms_with_most_spin": [{"atom": "Co112", "spin": 3.2}, {"atom": "O80", "spin": 0.72, "from_the_added_atom_angstrom": 2.8, "bonds": "Al at 1.82, Hf at 2.10 Å"}, {"atom": "O87", "spin": 0.33, "from_the_added_atom_angstrom": 1.9, "bonds": "Co at 1.88, Hf at 2.11, Hf at 2.35 Å"}, {"atom": "O84", "spin": 0.17, "from_the_added_atom_angstrom": 4.8, "bonds": "Al at 1.77, Al at 1.88, Hf at 2.11 Å"}], "other_minima": [{"uncorrected_energy_over_this_in_hse06_ev": 0.04, "unpaired_electrons": 3}], "unpaired_electrons_tried_in_either_method": [1, 3, 5], "starts": {"HSE06": 2, "r²SCAN": 20}, "largest_force_ev_per_angstrom": 0.008, "relaxed_positions_of_atoms_that_moved_over_0.15_angstrom": {"O80": [8.39, 5.36, 9.69], "O87": [10.26, 3.59, -0.02], "O93": [10.04, 5.1, 7.76], "Co112": [10.29, 3.47, 8.92]}}, {"charge": "−1", "unpaired_electrons": 4, "carriers": "on or beside the defect", "lowest_of_the_charges_tried_at_fermi_levels": "above 1.36 eV and below 2.48 eV", "formation_energy_in_r2scan_ev": 10.54, "correction_included_in_hse06_ev": 0.34, "bonds_of_the_added_Co": "O at 1.93, O at 1.95, O at 2.00, O at 2.00, O at 2.25 Å", "atoms_with_most_spin": [{"atom": "Co112", "spin": 3.19}, {"atom": "O80", "spin": 0.19, "from_the_added_atom_angstrom": 2.0, "bonds": "Al at 1.82, Co at 2.00, Hf at 2.06 Å"}, {"atom": "O91", "spin": 0.17, "from_the_added_atom_angstrom": 1.9, "bonds": "Al at 1.91, Co at 1.93, Hf at 2.09 Å"}, {"atom": "O93", "spin": 0.14, "from_the_added_atom_angstrom": 1.9, "bonds": "Al at 1.75, Al at 1.88, Co at 1.95 Å"}], "other_minima": [{"uncorrected_energy_over_this_in_hse06_ev": 0.38, "unpaired_electrons": 2}], "unpaired_electrons_tried_in_either_method": [0, 2, 4], "starts": {"HSE06": 3, "r²SCAN": 15}, "largest_force_ev_per_angstrom": 0.021, "relaxed_positions_of_atoms_that_moved_over_0.15_angstrom": {"Co112": [9.95, 3.68, 8.93]}}, {"charge": "−2", "unpaired_electrons": 3, "carriers": "on or beside the defect", "lowest_of_the_charges_tried_at_fermi_levels": "above 2.48 eV", "formation_energy_in_r2scan_ev": 12.56, "correction_included_in_hse06_ev": 1.01, "bonds_of_the_added_Co": "O at 2.02, O at 2.08, O at 2.12, O at 2.19, O at 2.30, O at 2.34, O at 2.36 Å", "atoms_with_most_spin": [{"atom": "Co112", "spin": 2.74}], "other_minima": [{"uncorrected_energy_over_this_in_hse06_ev": 0.09, "unpaired_electrons": 3}], "unpaired_electrons_tried_in_either_method": [1, 3], "starts": {"HSE06": 2, "r²SCAN": 13}, "largest_force_ev_per_angstrom": 0.013, "relaxed_positions_of_atoms_that_moved_over_0.15_angstrom": {"O80": [8.36, 4.94, 9.47]}}, {"charge": "−3", "unpaired_electrons": 0, "carriers": "on or beside the defect", "formation_energy_in_r2scan_ev": 16.83, "correction_included_in_hse06_ev": 2.02, "bonds_of_the_added_Co": "O at 1.85, O at 1.88, O at 1.90, O at 1.94, Hf at 2.51 Å", "other_minima": [{"uncorrected_energy_over_this_in_hse06_ev": -0.27, "unpaired_electrons": 2, "carriers": "some trapped elsewhere in the film"}, {"uncorrected_energy_over_this_in_hse06_ev": -0.26, "unpaired_electrons": 4, "carriers": "some trapped elsewhere in the film"}], "unpaired_electrons_tried_in_either_method": [0, 2, 4], "starts": {"HSE06": 3, "r²SCAN": 17}, "largest_force_ev_per_angstrom": 0.043, "relaxed_positions_of_atoms_that_moved_over_0.15_angstrom": {"Al5": [8.55, 6.23, 8.13], "Al17": [10.49, 1.21, 7.82], "Al19": [10.37, 9.15, 8.09], "Hf32": [1.99, 2.69, 9.3], "Hf34": [1.36, 6.42, 10.03], "O43": [1.65, 6.65, 7.94], "O46": [0.85, 10.71, 8.51], "O54": [1.99, 2.17, 1.3], "O65": [9.28, 7.78, 7.56], "O66": [0.31, 8.55, 9.82], "O67": [1.11, 6.74, 1.2], "O73": [0.34, 8.99, 6.82], "O76": [0.83, 2.67, 7.71], "O79": [4.17, 0.22, 6.41], "O80": [8.54, 5.17, 9.59], "O83": [3.71, 3.53, 10.51], "O87": [10.43, 3.73, 0.35], "O91": [8.95, 2.14, 7.66], "O100": [2.13, 4.49, 1.76], "O107": [1.32, 4.5, 9.59], "Co112": [10.35, 4.74, 9.39]}}]}